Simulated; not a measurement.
{"material": "amorphous Zr₀.₉Ti₀.₁O₂ on monolayer MoSe₂", "family": "amorphous insulators on monolayer channels", "design": {"channel": "MoSe2", "host": "Zr", "guest": "Ti", "share": 0.1, "nitrogen": 0}, "what": "one cell of amorphous Zr₀.₉Ti₀.₁O₂", "formula": "Ti3Zr30O66", "method": "Quenched from the melt with the learned potential PET-MAD, which also gave the vibrations, and relaxed with its cell in r²SCAN (our DFT code). The gap with vibrations is from one snapshot, so its difference from the gap at rest is noisy. A gap is at Γ. It passes over one filled level for every 20 anions, and up to as many empty ones that are spread over fewer than ten atoms. The optical permittivity is from r²SCAN in VASP.", "check_against_measurements": {"summary": "This method failed its check, against 20 barriers for holes by photoemission on MoS₂ and WS₂ of one or more layers. A change of insulator was 1.31 eV off (root mean square), where 0.5 was allowed and predicting no change gives 1.28. The values were 1.0 eV off, and the worst, one each of TiO₂ and ZnO, 2.5 eV. Three changes of channel on silica were 0.95 eV off, against 0.57. Six conduction edges by internal photoemission were from 0.4 eV too low to 1.4 eV too high. These figures are from before hydrogen was tethered to the anions in the melt. The channel's gap, which the barrier for electrons subtracts, is unchecked, as are the density, the permittivity and the bonds.", "properties": {}}, "caveats": ["By our own rule, a cell is partly crystallised if its cations' strongest Bragg peak is over half a perfect crystal's. Glassy ones have 0.15 to 0.4 of it, and some lie between.", "The hybrid's gaps of these glasses can miss those of real films by about 2 eV either way. Silica's is 9.9 eV against a measured 8.9 (Afanas'ev and Stesmans, 2000)."], "quench_ps": 13.8, "partly_crystallised": false, "density_g_cm3": 5.086, "optical_permittivity_zz": 4.576, "gap_ev": {"r2scan": 4.008, "hse06": 5.218, "dielectric_dependent_pbe0": 5.678, "dielectric_dependent_pbe0_with_vibrations": 5.537}, "cations": {"Ti": {"anions_around": 6.0, "median_bond_angstrom": 1.928}, "Zr": {"anions_around": 6.5, "median_bond_angstrom": 2.13}}, "largest_force_left_ev_angstrom": 0.026, "structure_from_learned_potential": {"lattice_angstrom": [[10.867, 0.0, 0.0], [0.0, 10.867, 0.0], [0.0, 0.0, 10.867]], "sites_fractional": [["Ti", 0.538, 0.8831, 0.8479], ["O", 0.4531, 0.0194, 0.4403], ["O", 0.2179, 0.0514, 0.1254], ["O", 0.8992, 0.1229, 0.5108], ["Zr", 0.1985, 0.5069, 0.5989], ["Zr", 0.7593, 0.0723, 0.3876], ["Zr", 0.1149, 0.218, 0.044], ["Zr", 0.5065, 0.5865, 0.8368], ["O", 0.9474, 0.3434, 0.1989], ["O", 0.8407, 0.7294, 0.4832], ["O", 0.9272, 0.2541, 0.9716], ["Zr", 0.9711, 0.4066, 0.8376], ["O", 0.1735, 0.0471, 0.4194], ["O", 0.1768, 0.5096, 0.3056], ["O", 0.8963, 0.9474, 0.3459], ["Zr", 0.5352, 0.868, 0.3598], ["Zr", 0.0076, 0.4418, 0.3668], ["O", 0.798, 0.1154, 0.7613], ["Zr", 0.4384, 0.3455, 0.672], ["O", 0.572, 0.4343, 0.5621], ["O", 0.613, 0.6397, 0.6985], ["O", 0.117, 0.0782, 0.6409], ["O", 0.7426, 0.0813, 0.0382], ["O", 0.885, 0.5485, 0.9626], ["O", 0.7213, 0.3263, 0.047], ["Zr", 0.9802, 0.0584, 0.775], ["O", 0.6483, 0.9849, 0.2574], ["O", 0.8319, 0.3842, 0.4671], ["Zr", 0.2331, 0.7284, 0.8598], ["Zr", 0.7037, 0.7698, 0.6072], ["Ti", 0.4579, 0.5823, 0.5168], ["O", 0.2439, 0.3463, 0.694], ["O", 0.3083, 0.6519, 0.4721], ["O", 0.3517, 0.8589, 0.2986], ["Zr", 0.5721, 0.2417, 0.1476], ["Zr", 0.8737, 0.7421, 0.9186], ["O", 0.3408, 0.4175, 0.4945], ["Zr", 0.6886, 0.898, 0.0937], ["O", 0.0692, 0.7387, 0.9487], ["O", 0.3144, 0.5747, 0.9213], ["Zr", 0.211, 0.2085, 0.5492], ["O", 0.6981, 0.817, 0.9198], ["O", 0.0971, 0.7988, 0.2026], ["O", 0.9181, 0.5812, 0.2582], ["O", 0.5569, 0.7262, 0.4828], ["Zr", 0.6935, 0.224, 0.8782], ["Zr", 0.8349, 0.4705, 0.1227], ["O", 0.235, 0.3283, 0.1454], ["O", 0.0707, 0.799, 0.4396], ["O", 0.8507, 0.7993, 0.1207], ["O", 0.9704, 0.8999, 0.6549], ["O", 0.9829, 0.2592, 0.7177], ["Zr", 0.9324, 0.7663, 0.3027], ["O", 0.4462, 0.0161, 0.8025], ["O", 0.4399, 0.1079, 0.1665], ["Zr", 0.3143, 0.054, 0.2983], ["Zr", 0.3373, 0.3928, 0.2984], ["O", 0.2533, 0.8926, 0.9524], ["O", 0.0368, 0.5263, 0.7188], ["O", 0.6875, 0.484, 0.2362], ["O", 0.7417, 0.2135, 0.2579], ["O", 0.5951, 0.5891, 0.9979], ["O", 0.2899, 0.2164, 0.9405], ["O", 0.1237, 0.3869, 0.9455], ["O", 0.5997, 0.7612, 0.2095], ["O", 0.4685, 0.4006, 0.8513], ["Zr", 0.3744, 0.0585, 0.9877], ["O", 0.6693, 0.9402, 0.4902], ["Zr", 0.2352, 0.7033, 0.3025], ["Ti", 0.8538, 0.1869, 0.1142], ["O", 0.8478, 0.7105, 0.7357], ["Zr", 0.6465, 0.3845, 0.4003], ["O", 0.2832, 0.2285, 0.3632], ["Zr", 0.0851, 0.9202, 0.0378], ["O", 0.0993, 0.08, 0.915], ["O", 0.4971, 0.5208, 0.355], ["O", 0.9361, 0.9221, 0.9118], ["Zr", 0.5447, 0.0683, 0.6097], ["O", 0.6276, 0.9148, 0.7036], ["O", 0.1001, 0.3476, 0.496], ["Zr", 0.3181, 0.3953, 0.9822], ["O", 0.7816, 0.3676, 0.7813], ["O", 0.3532, 0.6271, 0.1871], ["O", 0.5167, 0.927, 0.0148], ["O", 0.4564, 0.4017, 0.1241], ["O", 0.6672, 0.1916, 0.5075], ["O", 0.5859, 0.2215, 0.7212], ["O", 0.4271, 0.7604, 0.8264], ["Zr", 0.9943, 0.7068, 0.6143], ["O", 0.174, 0.7086, 0.6871], ["O", 0.3888, 0.1769, 0.6032], ["Zr", 0.5342, 0.5902, 0.1697], ["O", 0.3841, 0.5465, 0.6753], ["O", 0.045, 0.5746, 0.4929], ["Zr", 0.8206, 0.2663, 0.6212], ["O", 0.5326, 0.1862, 0.9707], ["O", 0.5144, 0.2856, 0.3222], ["Zr", 0.0255, 0.9775, 0.4932], ["O", 0.9852, 0.0897, 0.1375]]}, "structure_after_r2scan": {"lattice_angstrom": [[10.906, -0.002, -0.274], [-0.002, 10.991, 0.16], [-0.274, 0.16, 10.73]], "sites_fractional": [["Ti", 0.5387, 0.8796, 0.8476], ["O", 0.4548, 0.0182, 0.4392], ["O", 0.2187, 0.0414, 0.1219], ["O", 0.8946, 0.1129, 0.5247], ["Zr", 0.2004, 0.5075, 0.5959], ["Zr", 0.7552, 0.0677, 0.3918], ["Zr", 0.1144, 0.2135, 0.0385], ["Zr", 0.5173, 0.5795, 0.8411], ["O", 0.9209, 0.3655, 0.2021], ["O", 0.8386, 0.7305, 0.4842], ["O", 0.9263, 0.2608, 0.977], ["Zr", 0.9646, 0.4116, 0.8358], ["O", 0.1776, 0.0481, 0.4241], ["O", 0.1727, 0.5091, 0.2955], ["O", 0.8929, 0.9507, 0.3437], ["Zr", 0.5332, 0.8656, 0.3548], ["Zr", 0.9994, 0.4508, 0.3621], ["O", 0.7994, 0.1122, 0.7683], ["Zr", 0.4433, 0.3431, 0.6717], ["O", 0.5737, 0.433, 0.5626], ["O", 0.623, 0.6371, 0.711], ["O", 0.1181, 0.0845, 0.6424], ["O", 0.7591, 0.0836, 0.0467], ["O", 0.8857, 0.5522, 0.958], ["O", 0.7156, 0.3299, 0.0464], ["Zr", 0.9786, 0.0549, 0.7678], ["O", 0.6416, 0.9858, 0.2552], ["O", 0.8292, 0.3807, 0.4691], ["Zr", 0.2415, 0.7215, 0.8608], ["Zr", 0.7038, 0.7672, 0.6084], ["Ti", 0.4561, 0.5776, 0.5134], ["O", 0.2522, 0.3486, 0.6979], ["O", 0.3042, 0.6472, 0.4703], ["O", 0.3486, 0.8602, 0.2995], ["Zr", 0.5665, 0.2454, 0.1483], ["Zr", 0.8746, 0.7444, 0.9212], ["O", 0.339, 0.4164, 0.4941], ["Zr", 0.6963, 0.9079, 0.0959], ["O", 0.0792, 0.7336, 0.9453], ["O", 0.325, 0.5671, 0.919], ["Zr", 0.21, 0.2127, 0.548], ["O", 0.7013, 0.8221, 0.9215], ["O", 0.0938, 0.7989, 0.2017], ["O", 0.9023, 0.5906, 0.2564], ["O", 0.5543, 0.7199, 0.4818], ["Zr", 0.6984, 0.2185, 0.8847], ["Zr", 0.8058, 0.489, 0.114], ["O", 0.237, 0.3237, 0.1362], ["O", 0.0686, 0.8051, 0.4449], ["O", 0.8499, 0.8, 0.1224], ["O", 0.985, 0.8961, 0.6575], ["O", 0.9807, 0.261, 0.7211], ["Zr", 0.9303, 0.7682, 0.307], ["O", 0.4468, 0.0127, 0.7975], ["O", 0.4359, 0.1107, 0.1671], ["Zr", 0.312, 0.0569, 0.3009], ["Zr", 0.3306, 0.391, 0.2927], ["O", 0.2607, 0.8903, 0.9438], ["O", 0.0296, 0.5265, 0.7097], ["O", 0.6754, 0.4833, 0.2436], ["O", 0.7339, 0.2142, 0.2632], ["O", 0.6181, 0.5813, 0.0102], ["O", 0.2908, 0.2078, 0.9348], ["O", 0.125, 0.3823, 0.9335], ["O", 0.5991, 0.7598, 0.212], ["O", 0.4784, 0.3962, 0.8533], ["Zr", 0.3789, 0.0547, 0.9859], ["O", 0.671, 0.932, 0.4885], ["Zr", 0.2344, 0.7012, 0.2953], ["Ti", 0.8602, 0.2065, 0.1285], ["O", 0.8524, 0.7184, 0.7358], ["Zr", 0.6425, 0.3801, 0.4023], ["O", 0.2769, 0.2297, 0.3616], ["Zr", 0.101, 0.9088, 0.03], ["O", 0.0922, 0.0771, 0.9171], ["O", 0.4851, 0.5192, 0.3497], ["O", 0.9427, 0.9167, 0.9115], ["Zr", 0.5409, 0.067, 0.6114], ["O", 0.6205, 0.9076, 0.7003], ["O", 0.0996, 0.355, 0.4951], ["Zr", 0.3172, 0.3861, 0.9682], ["O", 0.7789, 0.3631, 0.7801], ["O", 0.3483, 0.642, 0.1754], ["O", 0.5226, 0.9261, 0.0151], ["O", 0.4514, 0.4066, 0.1183], ["O", 0.6644, 0.1867, 0.5084], ["O", 0.5872, 0.2163, 0.7234], ["O", 0.4342, 0.7517, 0.8338], ["Zr", 0.9966, 0.706, 0.614], ["O", 0.1819, 0.6958, 0.6865], ["O", 0.3885, 0.1782, 0.6005], ["Zr", 0.5269, 0.5943, 0.1709], ["O", 0.3943, 0.5439, 0.6739], ["O", 0.0465, 0.5835, 0.4821], ["Zr", 0.8173, 0.263, 0.6243], ["O", 0.538, 0.1783, 0.9728], ["O", 0.5072, 0.2854, 0.3219], ["Zr", 0.0299, 0.98, 0.4935], ["O", 0.001, 0.1343, 0.1723]]}, "run_times": ["r²SCAN and HSE06 on the channel in our DFT code, 2 runs (3 to 12 atoms): 10 to 58 s each on 16 vCPUs (AMD EPYC).", "melt, quench and vibrations of the glass with PET-MAD, 6 runs (99 atoms): 1,673 to 2,534 s each on 4 vCPUs (AMD EPYC, Intel Xeon).", "r²SCAN relaxation of the glass in our DFT code, 6 runs (99 atoms): 88 to 442 s each on 16 vCPUs (AMD EPYC, Intel Xeon).", "levels of the glass in our DFT code, once with HSE06 and twice with dielectric-dependent PBE0, 6 runs (99 atoms): 208 to 513 s each on 16 vCPUs (AMD EPYC, Intel Xeon).", "melt and quench of the film with PET-MAD, 16 runs (132 atoms): 1,542 to 2,679 s each on 4 vCPUs (AMD EPYC).", "relaxation of the sheet on the film with PET-MAD and D3, 16 runs (168 atoms): 608 to 863 s each on 4 vCPUs (AMD EPYC).", "r²SCAN+rVV10 relaxation of the stack in our DFT code, 16 runs (168 atoms): 90 to 227 s each on 16 vCPUs (AMD EPYC, Intel Xeon)."]}